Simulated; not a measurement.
{"formula": "Cu3TaTe4", "space_group": "P-43m", "property": "point defect", "of": {"defect": "interstitial H"}, "method": {"name": "DD-RSH-CAM supercell at one k-point, with the atoms held where r²SCAN+rVV10 left them after a search in PBEsol, and corrected for its size", "program": "VASP 6.6.1, with our DFT code for the band gap and the permittivities, and pydefect 0.10.1 for the correction", "known_error": "Hydrogen's levels were 0.13 eV from measured ones on average in eight semiconductors."}, "notes": ["Charges from +1 to −1 were calculated, in a supercell of 48 atoms whose images lie 10.2 Å apart. There, at one mean-value k-point, away from Γ, VASP relaxed eleven defect structures with PBEsol, and then, with r²SCAN+rVV10, the best at each charge that the defect held. A relaxation stops, often at its first step in the second functional, once it is predicted to gain under 4 meV more in the first or 8 meV in the second, and that gain is counted. One that runs out of steps may have up to 50 meV left. The size correction (after Kumagai and Oba) uses a static permittivity of 9.2.", "Only its likeliest places were calculated, so a lower one may have been missed. Only the nearest neighbours are listed, so longer bonds may be left out.", "The remaining notes are on the crystal's structure and ground state.", "r²SCAN+rVV10 puts Cu's and Ag's filled d levels too high, so such a compound's gap is typically 0.6 to 1.1 eV too narrow, and can close."], "caution": "Some of these results are doubtful; see the notes after them.", "structure": {"cell": {"a": 5.903}, "sites": [["Cu", "3c", 0, 0.5, 0.5], ["Ta", "1b", 0.5, 0.5, 0.5], ["Te", "4e", 0.2409, 0.2409, 0.2409]], "relaxed_in": "r²SCAN+rVV10", "starting_structure": "a calculated one from the Materials Project"}, "values": {"host_band_gap_eV": 1.86, "stable_charges": [1, 0, -1], "transition_levels": [{"charges": "+1/0", "above_valence_band_eV": 0.63, "below_conduction_band_eV": 1.23}, {"charges": "0/-1", "above_valence_band_eV": 0.83, "below_conduction_band_eV": 1.02}]}, "ground_state": {"method": "r²SCAN+rVV10", "program": "our DFT code", "energy_above_hull_meV_per_atom": 0, "magnetic_order": "none"}, "notes_on_the_results": {"notes": ["VASP then ran DD-RSH-CAM on three of the defect's structures and on the perfect cell, with the atoms held. Those are the states that were stable in r²SCAN or might become so, and the hybrid hasn't tested any other charge. The valence-band top is the perfect cell's highest level, moved by r²SCAN's step from its k-point to the true top, and the gap of 1.9 eV is DD-RSH-CAM's by our DFT code. These values leave out spin–orbit coupling, which narrows the ground state's gap by 0.09 eV. DD-RSH-CAM's share of exact exchange falls from 100% at short range to 11% at long range, which is the inverse of the crystal's electronic permittivity, and is half way between at 0.4 Å. Where a band edge is made of d levels whose shell isn't full, DD-RSH-CAM's gap can be far too wide: by 1 to 3 eV in the monoxides from MnO to NiO (Liu et al., 2020, J. Phys.: Condens. Matter 32, 015502). In our tests it is 0.7 eV too wide in TiO₂, whose shell is empty, and in LiCoO₂, whose cobalt has no moment, it is 6.5 eV where HSE06 gives 4.2. In our tests DD-RSH-CAM gives Cu₂O its measured gap, but makes those of CuCl, CuBr and CuI 0.5 to 0.8 eV too wide.", "As the Fermi level rises through the gap, the defect's charge goes from +1 to 0, then −1. (+1/0) lies 0.63 eV above the valence-band top and 1.23 eV below the conduction-band bottom. (0/−1) lies 0.83 eV above the valence-band top and 1.02 eV below the conduction-band bottom.", "Counting from the valence-band top, the study from r²SCAN+rVV10's energies, in HSE06's gap of 1.7 eV, has (+1/0) at 0.52 eV; (0/−1) at 0.90 eV. That puts (+1/0) 1.20 eV and (0/−1) 0.82 eV below HSE06's conduction-band bottom.", "At a charge of +1, it has 1 Cu at 1.58 Å and 1 Te at 1.83 Å. At a charge of 0, with one unpaired electron and 70% of the atoms' spin on three Te, one Cu and one H, it has 1 Cu at 1.70 Å and 1 Ta at 1.86 Å. At a charge of −1, it has 1 Ta at 1.79 Å.", "The charge 0 is stable by only 0.10 eV, which is within this method's error, so it may not be stable at all."]}, "run_times": {"this_property": ["Our DFT code, r²SCAN DFPT permittivity and Born charges with their ground state (8 atoms, 5×5×5 k-mesh, further k-points of its own for the field's response): 28 s on 4 vCPUs (AMD EPYC).", "Our DFT code, RPA@r²SCAN dielectric matrix at one q-point with its ground state (8 atoms, 4 k-points, 858 empty bands, 150 eV screening cutoff): 11 s on 16 vCPUs (AMD EPYC).", "Our DFT code, DD-RSH-CAM single point (8 atoms, 5×5×5 k-mesh): 49 s on 16 vCPUs (AMD EPYC).", "Our DFT code, DD-RSH-CAM's screened stand-in single point with band energies (8 atoms, 5×5×5 k-mesh, bands at 6 k-points): 3.0 min on 16 vCPUs (AMD EPYC).", "Our DFT code, r²SCAN single point, 2 runs (8 atoms): 6 s (54 k-points) and 14 s (256 k-points) on 4 vCPUs.", "Our DFT code, r²SCAN single point with band energies, 3 runs (8 atoms): from 7 s (5×5×5 k-mesh, bands at 4 k-points) to 19 s (54 k-points, bands at 29 k-points) on 4 vCPUs, summing to 38 s.", "Our DFT code, HSE06 single point with band energies (8 atoms, 5×5×5 k-mesh, bands at 6 k-points): 1.9 min on 16 vCPUs (Intel Xeon).", "Our DFT code, r²SCAN DFPT Γ-point phonons, permittivity and Born charges with their ground state (8 atoms, 5×5×5 k-mesh, further k-points of its own for the field's response): 22 s on 16 vCPUs (AMD EPYC).", "pydefect, finite-size charge corrections, 13 runs: 2 to 3 s each on 4 vCPUs, summing to 30 s.", "Its runs, timed or not, include those on the perfect crystal, and the semilocal search for the defect's structures."]}}